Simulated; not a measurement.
{"formula": "C18H15BrO3", "space_group": "P2_1", "property": "refractive index and optical absorption", "method": {"name": "r²SCAN+rVV10 by independent particles, moved to HSE06's gap, without excitons, local fields, phonons or spin–orbit coupling", "program": "dft", "known_error": "In our tests on three crystals of molecules or rare-gas atoms the refractive index was 6 to 9% too high, partly because their relaxed cells are denser than the measured ones."}, "notes": ["Local fields, which are strong in a molecule or a molecular ion, would lower the index most along its bonds, and can halve the birefringence, though they hardly changed a carbonate's.", "The onsets rest on HSE06's gap, which is too narrow in such crystals, and leave out excitons, which lower a real edge and so take back much of that error, or reverse it. In our two tests, that gap lay 0.3 and 0.4 eV above the measured edge of absorption.", "Coordinates of k are in the reciprocal axes of the conventional cell.", "The remaining notes are on the crystal's structure and ground state.", "In a crystal of molecules, the gap in r²SCAN+rVV10 was typically 35 to 45% narrower than by G₀W₀ in our tests."], "values": {"refractive_index_at_long_wavelengths": 1.77, "electronic_permittivity": 3.15, "refractive_index_at_589_nm": 1.83, "refractive_index_at_589_nm_by_polarisation": {"at 43° from c": 1.76, "along b": 1.83, "at 32° from a": 1.89}, "birefringence_at_long_wavelengths": 0.121, "birefringence_at_589_nm": 0.137, "abbe_number": 19, "onset_of_direct_absorption_at_1_per_μm_eV": 3.95, "onset_above_band_gap_eV": 0.2, "onset_of_direct_absorption_at_10_per_μm_eV": 4.22, "direct_absorption_at_589_nm_per_μm": 0, "efficiency_of_an_ideal_solar_cell_0.5_μm_thick_by_direct_absorption_percent": 0.1}, "structure": {"cell": {"a": 6.161, "b": 9.113, "c": 13.609, "beta": 101.7}, "sites": [["C", "2a", -0.0032, 0, 0.3707], ["C", "2a", 0.0108, 0.9394, 0.0323], ["C", "2a", 0.0401, 0.2445, 0.6678], ["C", "2a", 0.0802, 0.4172, 0.1743], ["C", "2a", 0.0612, 0.9519, 0.1361], ["C", "2a", 0.1423, 0.8545, 0.9821], ["C", "2a", 0.2069, 0.7434, 0.3495], ["C", "2a", 0.2002, 0.0126, 0.3513], ["C", "2a", 0.2429, 0.8796, 0.1929], ["C", "2a", 0.2754, 0.2547, 0.4381], ["C", "2a", 0.2954, 0.8822, 0.3069], ["C", "2a", 0.3268, 0.7834, 0.0398], ["C", "2a", 0.3227, 0.1509, 0.3691], ["C", "2a", 0.3764, 0.7949, 0.1432], ["C", "2a", 0.3855, 0.3879, 0.4508], ["C", "2a", 0.401, 0.8179, 0.6712], ["C", "2a", 0.4519, 0.9203, 0.6036], ["C", "2a", 0.4882, 0.1841, 0.3156], ["H", "2a", 0.0438, 0.5207, 0.8281], ["H", "2a", 0.0571, 0.5351, 0.1615], ["H", "2a", 0.0947, 0.5868, 0.6019], ["H", "2a", 0.0836, 0.3926, 0.2528], ["H", "2a", 0.1325, 0.4965, 1.0093], ["H", "2a", 0.1533, 0.23, 0.4828], ["H", "2a", 0.2348, 0.3813, 0.1543], ["H", "2a", 0.2597, 0.6435, 0.3173], ["H", "2a", 0.2697, 0.7404, 0.431], ["H", "2a", 0.2781, 0.8435, 0.7155], ["H", "2a", 0.3468, 0.4666, 0.5045], ["H", "2a", 0.366, 1.0245, 0.594], ["H", "2a", 0.4753, 0.881, 0.332], ["H", "2a", 0.4742, 0.6069, 0.7393], ["H", "2a", 0.52, 0.7378, 0.1856], ["O", "2a", 0.1042, 0.8381, 0.8816], ["O", "2a", 0.1334, 0.376, 0.6499], ["O", "2a", 0.1629, 0.1426, 0.6928], ["Br", "2a", 0.4846, 0.1706, 0.0251]], "relaxed_in": "r²SCAN+rVV10", "starting_structure": "a measured one from the Crystallography Open Database"}, "ground_state": {"method": "r²SCAN+rVV10", "program": "dft", "energy_above_hull_meV_per_atom": 229, "magnetic_order": "none"}, "notes_on_the_results": {"notes": ["Every transition is moved up by 0.81 eV, which makes the least direct gap 3.76 eV, as in HSE06. That is also its band gap.", "The transition across r²SCAN+rVV10's least direct gap, at the zone-boundary point k = (0.5, 0, 0), is weak: its Kane energy 2|p|²/m is 0.03 eV, as a mean over polarisations. The first transition at that point whose mean Kane energy is 1 eV or more lies 1.44 eV higher.", "Some polarisation reaches 1 per μm at 3.83 eV, and at 4.15 eV all of them do, a spread of 0.33 eV. The first polarisation lies along c and the last along b, 90° apart.", "Up to 11 eV, the mean ε₂, smoothed by 0.1 eV, has 6 peaks, of which the lowest in energy and the most prominent are 3.2 at 4.4 eV, 3.5 at 5.4 eV, 3.3 at 6.2 eV and 1.7 at 9.3 eV.", "The remaining notes are on the crystal's structure and ground state.", "Its volume ends 7% smaller than in the measured structure from which it began. The calculation leaves out thermal and zero-point expansion."]}, "run_times": {"this_property": ["HSE06 single point with band energies (74 atoms, 18 k-points, bands at 7 k-points): 49 s on 32 vCPUs (Intel Xeon).", "r²SCAN+rVV10 single point with independent-particle optics (74 atoms, 30 k-points, 292 bands, k·p interpolation between the k-points): 2.5 min on 16 vCPUs (Intel Xeon).", "r²SCAN+rVV10 single point with independent-particle optics (74 atoms, 30 k-points, 1 k-point for the optics, 104 empty bands): 74 s on 16 vCPUs (Intel Xeon).", "Together these used 86 vCPU-minutes."]}}